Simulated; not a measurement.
{"conductor": "Pt2Al3 (space group P-3m1)", "space_group": "P-3m1 (164)", "shape": "a free-standing wire along [10-10]", "atoms_in_the_bare_cut's_repeat": "Al9Pt6", "nominal_diameter_nm_at_r²SCAN's_lattice": 0.65, "series": ["The wires of Pt2Al3 (space group P-3m1) along [10-10]"], "about": "The ballistic conductance counts the channels that are open along the current, with the atoms at rest. It's the most that this perfect periodic structure could pass, with ideal contacts, and isn't a resistivity: a real line conducts far less once it's longer than a mean free path, and roughness can scatter its surface's states most.", "method": "Plane-wave PAW DFT in VASP, in r²SCAN, PBEsol, RPBE and PBEsol+SOC, at 450 eV, with the datasets Al and Pt, about 11 Å of vacuum and no dipole correction. The structure is r²SCAN's, and in PBEsol and RPBE it's scaled evenly to that method's own bulk volume, without being relaxed again. PBEsol+SOC adds spin–orbit coupling to PBEsol's converged potential, without further self-consistency. The self-consistent run, which gives the work function, has a Gaussian smearing of 0.06 eV, and k-points that span 60 Å or more. In its fixed potential we took the bands and their slopes at 25 k-points in r²SCAN, on a mesh that is 3 times as fine near the Fermi level. Our own script then continued each level linearly across its cell of that mesh, found the chemical potential at 300 K, and averaged the number of open channels over the electrons' energies. The bulk's values are calculated likewise, along the same direction. The nominal diameter and cross-section are those of a cylinder that holds the conductor's atoms at the bulk's mean volume for an atom. The excess energy is at 0 K, over as much of the bulk crystal as its atoms make. 1 fΩ m² is 10⁻¹⁵ Ω m², and one quantum is 77.5 µS.", "structure_found_by": "Of the round cuts of about this diameter through the crystal, we took the one that breaks the fewest bonds for its girth and keeps near the formula, by a count of bonds and not by DFT. It keeps r²SCAN's bulk lattice along its axis, in the shortest repeat. PBEsol relaxed all its atoms, both as cut and from a shaken start with no symmetry. The shaken one ended 0.092 eV lower, and r²SCAN then relaxed that. Longer repeats and other packings weren't searched, so it needn't be the lowest form, and a real wire might reconstruct or break up. r²SCAN's relaxation has 0.1 eV of smearing, and k-points that span 80 Å or more. With those it also tried a start with parallel moments and one with mixed signs. No moment of 0.1 μB stayed that lowers the cell by 3 meV, so the final runs start with no spin. r²SCAN was also searched again with its final run's settings, from parallel and mixed moments, and the lowest settled state is taken if it's over 3 meV lower, in that method alone and with no further relaxation.", "tests": "Our sums gave free electrons' exact conductance within 1% in one, two and three dimensions, but they can miscount at a node or a small gap, usually upwards, unless the mesh there is very fine. Several metals' bulk conductances are within about 1% of those that a second code, our DFT code, gave by another method, and CoSi's and CuAl2's within 3%. A finer mesh moved most tested bulks' by at most about 1%. In six wires, of Cu, Ru, Mo, NiAl, CoSi and NbAs, a cutoff of 600 eV, 5 Å more vacuum or denser k-points in the self-consistent run moved r²SCAN's conductance by at most 1.3%, its excess energy by 0.2% and its work function by 0.09 eV (2%). Two other settings matter more. ", "lab_check": "The conductance hasn't been checked against measurements. The work functions missed our check, on 24 clean faces of ten elements, in films of 1.5 nm or more, against Derry, Kern and Worth's recommended values (as arXiv:1902.07811 quotes them). On average r²SCAN's were 0.28 eV (5.9%) off, PBEsol's 0.20 eV (4.2%) and RPBE's 0.41 eV (8.7%), mostly too low, where our mark was 5%. Their changes between faces were 38 to 43% off, against a mark of 35%, though about 89% had the right sign.", "doubts": ["Some of these results are doubtful; see the notes after them."], "results": {"r²SCAN": {"ballistic_conductance_along": {"[10-10]": {"in_quanta_of_2e2_over_h": 3.69, "per_area_of_the_cross_section_per_fOhm_m2": 0.873, "the_bulk's_per_fOhm_m2": 0.483, "over_the_bulk's": 1.81, "quanta_with_the_chemical_potential_shifted_by_eV": {"-0.2": 2.89, "-0.1": 3.31, "+0.1": 1.56, "+0.2": 0.578}, "conductivity_over_the_bulk's_if_all_states_had_one_lifetime": 0.917}}, "density_of_states_at_the_chemical_potential_per_eV_and_atom_of_the_conductor": 0.506, "the_bulk's_density_of_states": 0.167, "work_function_eV": 4.38, "excess_energy_eV_per_atom": 1.082, "excess_energy_per_nominal_surface_J_m2": 1.76}, "PBEsol": {"lengths_scaled_by": 0.9989, "ballistic_conductance_along": {"[10-10]": {"in_quanta_of_2e2_over_h": 3.5, "per_area_of_the_cross_section_per_fOhm_m2": 0.829, "the_bulk's_per_fOhm_m2": 0.486, "over_the_bulk's": 1.71, "quanta_with_the_chemical_potential_shifted_by_eV": {"-0.2": 2.91, "-0.1": 3.29, "+0.1": 1.71, "+0.2": 0.719}, "conductivity_over_the_bulk's_if_all_states_had_one_lifetime": 0.889}}, "density_of_states_at_the_chemical_potential_per_eV_and_atom_of_the_conductor": 0.514, "the_bulk's_density_of_states": 0.176, "work_function_eV": 4.37, "excess_energy_eV_per_atom": 1.098, "excess_energy_per_nominal_surface_J_m2": 1.79}, "RPBE": {"lengths_scaled_by": 1.0132, "ballistic_conductance_along": {"[10-10]": {"in_quanta_of_2e2_over_h": 3.56, "per_area_of_the_cross_section_per_fOhm_m2": 0.82, "the_bulk's_per_fOhm_m2": 0.476, "over_the_bulk's": 1.72, "quanta_with_the_chemical_potential_shifted_by_eV": {"-0.2": 2.8, "-0.1": 3.29, "+0.1": 1.64, "+0.2": 0.583}, "conductivity_over_the_bulk's_if_all_states_had_one_lifetime": 0.904}}, "density_of_states_at_the_chemical_potential_per_eV_and_atom_of_the_conductor": 0.525, "the_bulk's_density_of_states": 0.181, "work_function_eV": 4.26, "excess_energy_eV_per_atom": 0.862, "excess_energy_per_nominal_surface_J_m2": 1.36}, "PBEsol+SOC": {"lengths_scaled_by": 0.9989, "ballistic_conductance_along": {"[10-10]": {"in_quanta_of_2e2_over_h": 2.38, "per_area_of_the_cross_section_per_fOhm_m2": 0.565, "the_bulk's_per_fOhm_m2": 0.474, "over_the_bulk's": 1.19, "quanta_with_the_chemical_potential_shifted_by_eV": {"-0.2": 2.66, "-0.1": 2.84, "+0.1": 1.2, "+0.2": 1.04}, "conductivity_over_the_bulk's_if_all_states_had_one_lifetime": 0.578}}, "density_of_states_at_the_chemical_potential_per_eV_and_atom_of_the_conductor": 0.48, "the_bulk's_density_of_states": 0.178}}, "agreement_on_the_conductance_per_area": {"[10-10]": {"range_across_methods_as_percent_of_their_mean": 40, "it_is": "above the bulk's in every method"}}, "inside_the_wire": {"about": "In r²SCAN. The shares of the conductance along [10-10] weigh each state by its projections on the atoms' spheres, which favour d orbitals.", "a_bond_joins_atoms_of_the_ideal_cut_within_A": 3.09, "percent_of_the_bulk's_bonds_lost": 35, "mean_change_in_a_bond's_length_percent": 1.2, "widest_distance_across_between_nuclei_A": 5.0, "percent_of_atoms_that_lost_a_bond": 93, "percent_of_the_conductance_on_those": 99}, "structure_in_r²SCAN": {"repeat_A": [[7.289, 0.0, 0.0]], "currents'_directions": {"[10-10]": [1.0, 0.0, 0.0]}, "atoms_A": [["Al", -0.219, 4.156, 7.595], ["Pt", 2.79, 4.153, 5.122], ["Pt", 4.75, 4.157, 8.775], ["Al", 2.306, 4.157, 9.063], ["Al", 5.261, 4.152, 5.194], ["Al", 3.578, 5.675, 7.001], ["Al", 3.578, 2.635, 7.005], ["Pt", 1.243, 6.076, 8.054], ["Pt", 6.053, 2.226, 6.391], ["Pt", 6.052, 6.083, 6.385], ["Pt", 1.241, 2.238, 8.059], ["Al", 1.122, 5.838, 5.608], ["Al", 6.05, 2.038, 8.872], ["Al", 6.051, 6.278, 8.864], ["Al", 1.122, 2.469, 5.612]]}, "notes_on_the_results": {"doubts": ["An atom moved by 1.2 Å from the ideal cut, so this has partly rebuilt itself, and may no longer have the named faces or the crystal's packing.", "In r²SCAN, PBEsol and RPBE the conductance changes by over half within 0.1 eV of the chemical potential, so a small error in the levels would move it much."]}, "run_times": ["r²SCAN relaxation of a bulk crystal, in VASP, 2 runs (5 atoms): 61 to 203 s each on 16 vCPUs (AMD EPYC, Intel Xeon).", "r²SCAN bands of a bulk crystal, in VASP (5 atoms): 246 s on 32 vCPUs (AMD EPYC).", "PBEsol relaxation of a bulk crystal, in VASP, 2 runs (5 atoms): 23 to 69 s each on 16 vCPUs (AMD EPYC).", "PBEsol bands of a bulk crystal, in VASP (5 atoms): 150 s on 32 vCPUs (Intel Xeon).", "RPBE relaxation of a bulk crystal, in VASP, 2 runs (5 atoms): 21 to 86 s each on 16 vCPUs (AMD EPYC).", "RPBE bands of a bulk crystal, in VASP (5 atoms): 104 s on 32 vCPUs (AMD EPYC).", "PBEsol bands with spin–orbit coupling of a bulk crystal, in VASP (5 atoms): 819 s on 32 vCPUs (AMD EPYC).", "PBEsol relaxation of a wire, in VASP, which ended unfinished (15 atoms): 434 s on 32 vCPUs (AMD EPYC).", "PBEsol relaxation of a wire, in VASP, 2 runs (15 atoms): 94 to 309 s each on 32 vCPUs (AMD EPYC).", "r²SCAN relaxation of a wire, in VASP (15 atoms): 368 s on 32 vCPUs (Intel Xeon).", "r²SCAN single point of a wire, in VASP, 4 runs (15 atoms): 242 to 426 s each on 32 vCPUs (AMD EPYC, Intel Xeon).", "r²SCAN bands of a wire, in VASP (15 atoms): 342 s on 32 vCPUs (AMD EPYC).", "r²SCAN single point of a bulk crystal, in VASP (5 atoms): 297 s on 16 vCPUs (AMD EPYC).", "PBEsol bands of a wire, in VASP (15 atoms): 256 s on 32 vCPUs (Intel Xeon).", "PBEsol single point of a bulk crystal, in VASP (5 atoms): 173 s on 16 vCPUs (Intel Xeon).", "RPBE bands of a wire, in VASP (15 atoms): 208 s on 32 vCPUs (AMD EPYC).", "RPBE single point of a bulk crystal, in VASP (5 atoms): 152 s on 16 vCPUs (AMD EPYC).", "PBEsol bands with spin–orbit coupling of a wire, in VASP (15 atoms): 788 s on 32 vCPUs (AMD EPYC)."]}